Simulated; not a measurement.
{"formula": "InN", "space_group": "P6_3mc", "property": "a dopant's or impurity's charge states, levels and formation energy", "of": {"defect": "interstitial Fe"}, "series": ["Guests between the atoms in InN (P6_3mc)", "Fe between the atoms in different crystals"], "results": {"r²SCAN": {"method": {"name": "r²SCAN supercell at one k-point, searched from several starting structures in PBEsol, corrected for its size, and set against HSE06's band edges, with the energies of the states that are stable or nearly so from a larger supercell of 140 atoms at four k-points", "program": "VASP 6.6.1 for the supercells and the alignment of the band edges, and our DFT code for the host's permittivities, gap in HSE06 and competing phases, with our own scripts for the search, the relaxations and the size correction", "known_error": "As it's run here, against 10 measured levels of interstitials (all in Si or Ge), this method was 0.08 eV off on average, or 7% of the gap (18% at worst), where guessing mid-gap is 27% off. Any that it didn't find in the gap (2) count as at its edge. That passed our mark. For impurities of all sorts it missed our pass mark in Ge, since it lacked over a fifth of the levels and it often mistook the change from one guest to another: 29 levels were 24% of the gap off on average, and mostly too high. The tests of the method as it's run here weren't blind: the calculation, and our rules for which values count, were refined after results on those cases had been seen, though nothing was fitted to them. Formation energies were checked only for 8 interstitial 3d metals in Si, and were 0.43 eV (16%) from measured ones on average, and mostly too low.", "formation_energies": "They are VASP's, all lowered by 0.09 eV, which is our DFT code's difference from it on single points at a charge of +2, each with its own elements. That is because VASP's PAW files here are lighter."}, "values": {"host_band_gap_in_HSE06_eV": 0.68, "stable_charges": [3, 2, 1], "further_charges_may_be_stable": true, "transition_levels": [{"charges": "+3/+2", "above_valence_band_eV": 0.11, "below_conduction_band_eV": 0.57}, {"charges": "+2/+1", "above_valence_band_eV": null, "below_conduction_band_eV": null}], "formation_energy_with_fermi_level_at_valence_band_top_eV": {"+3": -0.12, "+2": -0.01, "+1": null}, "formation_energy_with_fermi_level_in_mid_gap_eV": 0.67, "growth_for_these_energies": {"chemical_potentials_from_elements_at_0_K_eV": {"Fe": -0.11}, "in_equilibrium_with": ["elemental In", "solid FeN from the Materials Project"]}, "unpaired_electrons": {"+3": 5, "+2": 4}}, "bader_charges": {"method": "Bader's partition of r²SCAN's density in our DFT code, on VASP's structures and spins, in units of e. They are usually much smaller than formal charges.", "by_the_cell's_charge": {"+3": {"guest": 1.22, "nearest_neighbours": [{"element": "N", "count": 3, "mean_charge": -1.5, "in_the_perfect_crystal": -1.56}]}, "+2": {"guest": 0.96, "nearest_neighbours": [{"element": "N", "count": 3, "mean_charge": -1.53, "in_the_perfect_crystal": -1.56}]}}}, "second_code": {"method": "Our DFT code repeated the stable states in r²SCAN as single points on VASP's structures and spins, with its own PAW files and its own energies of the elements. It then searched each for a lower electronic state, with the spin free and the atoms held. The structures, the band edges, any change in a larger supercell and any hydrogen-like estimate are taken from the first calculation, so those aren't checked.", "levels_above_valence_band": {"(+3/+2)": {"VASP_eV": 0.11, "dft_eV": 0.13, "difference_as_percent_of_the_gap": 3.8}}, "formation_energy_from_the_elements_in_mid_gap": {"VASP_eV": 0.64, "dft_eV": 0.55, "difference_as_percent": -14.0}, "search_by_charge": {"+3": "It found no state more than 0.05 eV lower.", "+2": "It found no state more than 0.05 eV lower."}}}, "HSE06": {"method": {"name": "HSE06 supercell at one k-point, with the atoms relaxed from where r²SCAN left them after a search in PBEsol, and corrected for its size, with r²SCAN's changes of energy in a larger supercell of 140 atoms at four k-points", "program": "Our DFT code, after the semilocal runs in VASP 6.6.1, with our own scripts for the search, the relaxations and the size correction", "known_error": "As it's run here, against 9 measured levels of interstitials (all in Si or Ge), this method was 0.13 eV off on average, or 12% of the gap (28% at worst), where guessing mid-gap is 26% off. Any that it didn't find in the gap (2) count as at its edge. That missed our pass mark, since it lacked over a fifth of the levels. It gave no value for 1 more. For impurities of all sorts it missed our pass mark in Ge, since it lacked over a fifth of the levels and it often mistook the change from one guest to another: 30 levels were 24% of the gap off on average, and mostly too high. The tests of the method as it's run here weren't blind: the calculation, and our rules for which values count, were refined after results on those cases had been seen, though nothing was fitted to them."}, "values": {"host_band_gap_eV": 0.68, "stable_charges": null, "transition_levels": [{"charges": "+2/+1", "above_valence_band_eV": null, "below_conduction_band_eV": null}, {"charges": "+1/0", "above_valence_band_eV": null, "below_conduction_band_eV": null}]}}, "DD-RSH-CAM": {"method": {"name": "DD-RSH-CAM supercell at one k-point, with the atoms relaxed from where r²SCAN left them after a search in PBEsol, and corrected for its size, with r²SCAN's changes of energy in a larger supercell of 140 atoms at four k-points", "program": "Our DFT code, after the semilocal runs in VASP 6.6.1, with our own scripts for the search, the relaxations and the size correction", "known_error": "As it's run here, against 9 measured levels of interstitials (all in Si or Ge), this method was 0.23 eV off on average, or 20% of the gap (54% at worst), and mostly too high, where guessing mid-gap is 26% off. Any that it didn't find in the gap (2) count as at its edge. That missed our pass mark, since it lacked over a fifth of the levels. It gave no value for 1 more. For impurities of all sorts it missed our pass mark in Ge, since it lacked over a fifth of the levels and it often mistook the change from one guest to another: 30 levels were 23% of the gap off on average, and mostly too high. The tests of the method as it's run here weren't blind: the calculation, and our rules for which values count, were refined after results on those cases had been seen, though nothing was fitted to them."}, "values": {"host_band_gap_eV": 0.68, "stable_charges": null, "transition_levels": [{"charges": "+3/+2", "above_valence_band_eV": 0.25, "below_conduction_band_eV": 0.43}, {"charges": "+2/+1", "above_valence_band_eV": null, "below_conduction_band_eV": null}, {"charges": "+1/0", "above_valence_band_eV": null, "below_conduction_band_eV": null}], "capture_of_a_carrier": {"check_of_the_relaxation_energy": {"method": "r²SCAN in VASP, on its own structures, corrected for each cell's size", "in_the_first_supercell_at_one_k_point_eV": 0.35, "in_140_atoms_with_four_k_points_eV": 0.36}, "charge_before": 3, "captures": "electron", "zero_phonon_line_eV": 0.43, "relaxation_energy_eV": 0.46, "mean_phonon_energy_meV": 62, "huang_rhys_factor": 7.4, "classical_barrier_to_nonradiative_capture_eV": 0.0, "emission_peak_if_radiative_eV": null, "emission_width_at_300_K_eV": null}}}}, "agreement": "This defect has no settled list of stable charges in HSE06 or DD-RSH-CAM, so the functionals aren't compared on those, or on whether it has donor or acceptor levels. The one level that can be compared is (+3/+2): r²SCAN and DD-RSH-CAM put it 16% and 37% of the way up their gaps, and differ by 21% of the gap. Levels that aren't settled in r²SCAN, HSE06 and DD-RSH-CAM are left out of this comparison, and may differ more. These results aren't independent: the hybrids start from r²SCAN's structures and spins, or from each other's, and try no other charge, and r²SCAN takes HSE06's band edges.", "formation_energy_from_the_elements_in_mid_gap": {"about": "The guest comes from its element at 0 K, and any atom that it replaces returns to its own, so no compound limits their chemical potentials. The Fermi level is in the middle of HSE06's gap, and each method has its own lowest charge there. The elements have r²SCAN's structures and magnetic orders in each method, but for weak moments and moves worth under 0.05 eV, and any change that r²SCAN found in a larger supercell is added in each. Unless it's noted otherwise, the r²SCAN and rev-vdW-DF2 values are VASP's, shifted by our DFT code's difference from it on single points in r²SCAN. The HSE06 value comes from the same code and supercells as its levels, with no dispersion forces. The rev-vdW-DF2 value comes from single points in VASP on r²SCAN's structures and spins, at each charge within 0.5 eV of the lowest in r²SCAN. HSE06's and rev-vdW-DF2's formation energies haven't been checked against measurements.", "r²SCAN": {"program": "VASP, shifted towards our DFT code", "charge": 2, "energy_eV": 0.55}, "HSE06": {"no_value": "It isn't settled in this method."}, "rev-vdW-DF2": {"program": "VASP, shifted towards our DFT code", "charge": 2, "energy_eV": 0.95}, "agreement": {"on_the_sign": "they agree", "spread_eV": 0.4, "spread_as_percent_of_the_mean_size": 53}}, "explaining_quantities": {"about": "These are for the first supercell, and the charges that came out stable, except those whose energy is only an estimate. Each functional relaxes from the last one's structure, and stops once it's predicted to gain under 8 meV more (16 in r²SCAN, after its first step), so distances may be a few hundredths of an Å off its own minimum, or still the last one's. One k-point can split bonds that should be equal, by as much as 6% for a soft centre in a narrow gap, and so a splitting of that size doesn't show a real distortion. A guest's move off its site may be false too. Orbitals are Kohn–Sham ones at the supercell's one k-point, which misses the band edges, and count from that functional's own valence-band top with no correction for the cell's charge, so they aren't transition levels. The nearest atoms needn't all be bonded.", "host_band_edges_on_r²SCAN's_structure_with_the_mean_potentials_aligned": {"r²SCAN": {"valence_band_top_eV": 0.0, "conduction_band_bottom_eV": 0.08}, "HSE06": {"valence_band_top_eV": -0.49, "conduction_band_bottom_eV": 0.19}}, "host_static_permittivity_in_HSE06_principal_values": [12.0, 12.0, 13.5], "r²SCAN": {"moments_and_shares": "within VASP's atomic spheres", "by_charge": {"+3": {"nearest_atoms_Å": {"N": [1.96, 1.96, 1.96], "In": [2.7]}, "largest_move_of_a_host_atom_Å": 0.28, "the_cell's_moment_μB": 5, "moment_on_the_guest_μB": 3.58, "highest_filled_orbital": {"eV": -0.21, "percent_on_the_guest": 1}, "lowest_empty_orbital": {"eV": 0.35, "percent_on_the_guest": 66}}, "+2": {"nearest_atoms_Å": {"N": [1.95, 1.96, 1.96], "In": [2.6]}, "largest_move_of_a_host_atom_Å": 0.3, "the_cell's_moment_μB": 4, "moment_on_the_guest_μB": 3.24, "highest_filled_orbital": {"eV": 0.11, "percent_on_the_guest": 61}, "lowest_empty_orbital": {"eV": 1.24, "percent_on_the_guest": 10}}}}, "HSE06": {"moments_and_shares": "Hirshfeld's and Voronoi's, in our DFT code", "by_charge": {"+2": {"is_settled": false, "nearest_atoms_Å": {"N": [1.96, 1.97, 1.97], "In": [2.6]}, "largest_move_of_a_host_atom_Å": 0.29, "the_cell's_moment_μB": 4, "moment_on_the_guest_μB": 3.32, "highest_filled_orbital": {"eV": -0.17, "percent_on_the_guest": 22}, "lowest_empty_orbital": {"eV": 1.85, "percent_on_the_guest": 2}}}}, "DD-RSH-CAM": {"moments_and_shares": "Hirshfeld's and Voronoi's, in our DFT code", "by_charge": {"+3": {"is_settled": false, "nearest_atoms_Å": {"N": [1.95, 1.95, 1.95], "In": [2.72]}, "largest_move_of_a_host_atom_Å": 0.29, "the_cell's_moment_μB": 5, "moment_on_the_guest_μB": 4.07, "highest_filled_orbital": {"eV": -0.28, "percent_on_the_guest": 0}, "lowest_empty_orbital": {"eV": 1.87, "percent_on_the_guest": 11}}, "+2": {"is_settled": false, "nearest_atoms_Å": {"N": [2.0, 2.0, 2.0], "In": [2.63]}, "largest_move_of_a_host_atom_Å": 0.28, "the_cell's_moment_μB": 4, "moment_on_the_guest_μB": 3.54, "highest_filled_orbital": {"eV": -0.22, "percent_on_the_guest": 10}, "lowest_empty_orbital": {"eV": 2.02, "percent_on_the_guest": 1}}}}}, "structure": {"host": {"relaxed_in": "r²SCAN", "relaxed_by": "our DFT code", "cell": {"a": 3.547, "c": 5.722}, "sites": [["In", "2b", "1/3", "2/3", 0], ["N", "2b", "1/3", "2/3", 0.3794]], "starting_structure": "a measured one from the Crystallography Open Database"}, "defect_in_r²SCAN": {"supercell_vectors_Å": [[10.642, 0.0, 0.0], [5.321, 9.217, 0.0], [0.0, 0.0, 11.444]], "the_16_nearest_atoms_from_the_guest_by_charge_Å": {"+3": [["N", 0.01, 1.87, 0.58], ["N", -1.62, -0.94, 0.58], ["N", 1.63, -0.93, 0.58], ["In", -1.95, 1.13, 1.5], ["In", 0.01, -2.25, 1.49], ["In", 1.96, 1.12, 1.49], ["In", -1.84, -1.07, -1.74], ["In", 0.02, 2.15, -1.73], ["In", 1.87, -1.06, -1.74], ["N", -1.75, 1.02, -2.23], ["N", 0.01, -2.04, -2.23], ["N", 1.78, 1.03, -2.24], ["N", -1.77, 1.04, 3.58], ["N", 0.01, -2.06, 3.58], ["N", 1.8, 1.04, 3.58], ["N", -3.57, 2.07, 0.6]], "+2": [["N", -1.66, -0.96, 0.39], ["N", 0.01, 1.92, 0.39], ["N", 1.67, -0.95, 0.39], ["In", 0.01, -2.26, 1.29], ["In", -1.95, 1.14, 1.29], ["In", 1.96, 1.13, 1.28], ["In", -1.79, -1.03, -1.91], ["In", 1.81, -1.03, -1.9], ["In", 0.02, 2.09, -1.9], ["N", 0.01, -2.05, -2.48], ["N", -1.77, 1.04, -2.48], ["N", 1.8, 1.04, -2.48], ["N", 0.01, -2.06, 3.38], ["N", -1.78, 1.05, 3.38], ["N", 1.8, 1.05, 3.38], ["N", 0.01, -4.14, 0.38]]}}}, "notes": {"on all the methods": ["Charges from +4 to 0 were calculated, in a supercell of 72 atoms whose images lie 10.6 Å apart. There, at one mean-value k-point, away from Γ, VASP relaxed 45 defect structures with PBEsol, and then, with r²SCAN, the best at each charge that the defect held. A relaxation stops, often at its first step in the second functional, once it is predicted to gain under 4 meV more in the first or 8 meV in the second (16 after its first step), and that gain is counted. One that runs out of steps may have up to 50 meV left. The size correction (after Kumagai and Oba) uses a static permittivity of 12.0 to 13.5 by axis, from our DFT code's perturbation theory with HSE06. That permittivity may not be converged. Of the structures in PBEsol, 16 began from random places, at charges of +3 and +2. Where PBEsol left other forms near the best there, the lowest few were relaxed in r²SCAN too. Last, two in PBEsol began from the best structure of a nearby charge. That stage found no clearly lower state that is counted.", "Only its likeliest places and some random ones were calculated, so a lower one may have been missed.", "A guest that takes a host atom's site, and leaves that atom between the others, can count as this defect too, but the search often misses such forms. The values aren't compared with those of the two as separate defects, which may cost less.", "Only the nearest neighbours are listed, so longer bonds may be left out.", "Every value leaves out spin–orbit coupling.", "The host was relaxed with its symmetry kept. On a coarser k-mesh that both codes took, VASP's gap with the supercell's PAW files differs from our DFT code's in HSE06 by −0.010 eV (−1.4%), and in DD-RSH-CAM by +0.002 eV (+0.3%).", "DD-RSH-CAM's share of exact exchange comes from the electronic permittivity in HSE06, since r²SCAN nearly closes the gap, and wasn't made self-consistent. Fitted to the screening in the random-phase approximation on r²SCAN's bands, its inverse range is 1.35 Å⁻¹.", "The search can still miss a lower structure. In 91 settled defects of a random sample, twelve further random starting structures at each charge that they held lowered the least energy at some Fermi level by over 0.1 eV in 11, in r²SCAN's first supercell. The median of those falls was 0.4 eV (17% of the gap), and the largest 1.9 eV. Counting unstable charges too, 27 of 424 states fell by over 0.1 eV. This record's values include no such further random structures.", "To scale any error here, 0.1 eV is 15% of this crystal's gap in HSE06. The tests and other runs of ours that the methods' notes cite mostly used earlier builds of the programs."], "on r²SCAN": ["Aligned by the mean electrostatic potential, HSE06's valence-band top lies 0.49 eV below r²SCAN's, and its conduction-band bottom 0.11 eV above r²SCAN's, whose gap is 0.08 eV with the supercell's settings. Unless it is said below, a deep level stays put while those edges move, so its depth changes by that edge's shift.", "With r²SCAN, VASP also relaxed the states that are stable or nearly so in a larger supercell, of 140 atoms whose images lie 13.6 Å apart, and corrected them likewise. That changed their energies by −0.15 eV at +3 and −0.13 eV at +2. In that cell they and the perfect crystal were last relaxed with four k-points in place of one, which by itself changed their energies by up to 0.01 eV. The results include those changes, while the structures are the first cell's. Any other charge takes the change of the nearest one that was repeated. Counting from the valence-band top, the first cell alone gave (+3/+2) at 0.09 eV; (+2/+1) not settled; (+1/0) not settled. A still larger cell might move the formation energy by up to as much again, either way.", "The level (+2/+1) isn't given: a further electron may well be held like the one before it, but this method can't show how deeply. It isn't known whether the defect can turn negative.", "At a charge of +2, with four unpaired electrons and 84% of the atoms' spin on one Fe, it has 3 N at 1.96 Å. At a charge of +3, with five unpaired electrons and 77% of the atoms' spin on one Fe, it has 3 N at 1.96 Å.", "By these energies the crystal can't form from N₂ at 1000 K and 1 bar (−1.03 eV for N), so the growth that needs the least of that gas is taken, whether or not it is the best. From its element at 0 K, whatever else that would form, it costs 0.11 eV less.", "Where Fe has a partly filled d or f shell, its levels are less sure, since r²SCAN misplaces such a shell. At a charge of +4 a state with four unpaired electrons lay lowest in PBEsol, but had some of its charge in a band. So the one that was kept, with two unpaired electrons, may be an excited state, and that charge more stable than it seems. That near the valence-band top, and at so high a charge, (+3/+2) may not lie in the gap at all, given the error of the correction for the cell's size.", "These further numbers aren't settled. A state at a charge of +1 isn't counted, since some of the charge is in a band. If it is counted, then by r²SCAN's own states, at +4, +3, +2, +1 and 0, (+1/0) lies 0.38 eV inside the conduction band, and (+2/+1) lies 1.81 eV inside the conduction band. A carrier in a wide orbital is counted from its band edge there, and moves with it from r²SCAN to HSE06. The energy of so spread an electron depends on the cell. At its one k-point, the perfect crystal's lowest empty level lies 1.29 eV above the conduction-band bottom.", "Whether a charge more negative than +1 is stable isn't known, since that turns on an energy that this method can't give.", "These numbers aren't settled, and are only for information. With the Fermi level at the valence-band top, the formation energy came out at 0.65 eV or less at a charge of +1 and 1.32 eV or less at 0. A bound isn't a run's energy, but that of the next charge with a weakly bound carrier added.", "No formation energy is given at a charge of +4, where the spin that lay lowest in PBEsol had some of its charge in a band, so that the one that was kept may be an excited state.", "With the Fermi level less than 0.04 eV above the valence-band top its energy is below zero, so it would form until it had pushed the Fermi level back.", "The size correction reaches 1.6 eV in the first supercell, so the energy at a charge of +3 is less sure. The level (+3/+2) lies inside r²SCAN's own valence band, and would leave the gap if it moved with that edge to HSE06's.", "The chemical potentials rest on energies at 0 K in r²SCAN, by our DFT code, of the elements, the host and any competing phases, each relaxed within its symmetry and searched for lower magnetic states in small cells. Those phases were picked from lists of known and predicted crystals by earlier calculations and learned potentials' estimates, so one may have been missed. Unmeasured cells that seem to be only the host with a little of the guest weren't counted."], "on HSE06": ["Our DFT code then relaxed the perfect cell and seven of the defect's structures in HSE06, on the same lattice. The perfect cell's atoms hardly moved. The valence-band top and the gap of 0.68 eV are HSE06's by our DFT code for the crystal's own cell, whose atoms were relaxed likewise, but on a k-mesh and with its symmetry kept. That hardly changed the gap.", "At each structure's end our DFT code searched for a lower electronic state, with the net spin free. The atoms were held in that search, so it can miss a state that is lower only once they have moved. At a charge of 0 it found a state 0.12 eV lower, with a net moment of 4.0 μB, which isn't counted, since a carrier is in a band or a wide orbital there, which gains too much by exchange with itself in so small a cell.", "With r²SCAN, VASP also relaxed the states that are stable or nearly so in a larger supercell, of 140 atoms whose images lie 13.6 Å apart, and corrected them likewise. That changed their energies by −0.15 eV at +3 and −0.13 eV at +2. In that cell they and the perfect crystal were last relaxed with four k-points in place of one, which by itself changed their energies by up to 0.01 eV. HSE06 wasn't run in that cell, and its energies at those charges are given the same changes. Any other charge takes the change of the nearest one that was repeated.", "As the Fermi level rises through the gap, the defect's charge seems to go from +2 to +1, then 0. (+2/+1) isn't settled: at a charge of +1, a further electron may well be held like the one before it, but this method can't show by how much. (+1/0) isn't settled: at a charge of +1, a further electron may well be held like the one before it, but this method can't show by how much. It isn't known whether the defect can turn negative.", "Counting from the valence-band top, the study from r²SCAN's energies, in the same gap, has (+3/+2) at 0.11 eV; (+2/+1) not settled; (+1/0) not settled. Not all of that study's levels are settled.", "At a charge of +2, with four unpaired electrons and 82% of the atoms' spin on one Fe, it has 3 N at 1.97 Å.", "In HSE06 some of the charge is in a band at a charge of +1, so that state is left out.", "The defect's own relaxation in HSE06 gained 0.07 eV at +4, 0.01 eV at +3, 0.01 eV at +2 and 0.02 eV at 0.", "Where Fe has a partly filled d or f shell, its levels are less sure, since its starting structures and spins come from semilocal functionals, and a hybrid too can misplace such a shell.", "These further numbers aren't settled. States at a charge of +1 and 0 aren't counted, since some of the charge is in a band. If they are counted, then by HSE06's own states, at +4, +3, +2, +1 and 0, (+2/+1) lies 0.75 eV inside the conduction band, and (+1/0) lies 0.96 eV inside the conduction band. The energy of so spread an electron depends on the cell. At its one k-point, the perfect crystal's lowest empty level lies 1.30 eV above the conduction-band bottom, and the electron gains up to 0.12 eV by exchange with itself."], "on DD-RSH-CAM": ["Our DFT code then relaxed the perfect cell and seven of the defect's structures in DD-RSH-CAM, on the same lattice. The perfect cell's atoms hardly moved. The valence-band top and the gap of 0.68 eV are DD-RSH-CAM's by our DFT code for the crystal's own cell, whose atoms were relaxed likewise, but on a k-mesh and with its symmetry kept. That hardly changed the gap. DD-RSH-CAM's share of exact exchange falls from 100% at short range to 14% at long range, which is the inverse of the crystal's electronic permittivity, and is half way between at 0.4 Å.", "At each structure's end our DFT code searched for a lower electronic state, with the net spin free. The atoms were held in that search, so it can miss a state that is lower only once they have moved. At a charge of 0 it found a state 0.76 eV lower, with a net moment of 4.0 μB, which isn't counted, since a carrier is in a band or a wide orbital there, which gains too much by exchange with itself in so small a cell.", "With r²SCAN, VASP also relaxed the states that are stable or nearly so in a larger supercell, of 140 atoms whose images lie 13.6 Å apart, and corrected them likewise. That changed their energies by −0.15 eV at +3 and −0.13 eV at +2. In that cell they and the perfect crystal were last relaxed with four k-points in place of one, which by itself changed their energies by up to 0.01 eV. DD-RSH-CAM wasn't run in that cell, and its energies at those charges are given the same changes. Any other charge takes the change of the nearest one that was repeated.", "As the Fermi level rises through the gap, the defect's charge seems to go from +3 to +2, then +1, then 0. (+3/+2) lies 0.25 eV above the valence-band top and 0.43 eV below the conduction-band bottom. (+2/+1) isn't settled: at a charge of +1, a further electron may well be held like the one before it, but this method can't show by how much. (+1/0) isn't settled: at a charge of +1, a further electron may well be held like the one before it, but this method can't show by how much. It isn't known whether the defect can turn negative.", "Counting from the valence-band top, the study from r²SCAN's energies, in HSE06's gap of 0.7 eV, has (+3/+2) at 0.11 eV; (+2/+1) not settled; (+1/0) not settled. That puts (+3/+2) 0.57 eV below HSE06's conduction-band bottom. Not all of that study's levels are settled.", "At a charge of +2, with four unpaired electrons and 88% of the atoms' spin on one Fe, it has 3 N at 2.00 Å. At a charge of +3, with five unpaired electrons and 81% of the atoms' spin on one Fe, it has 3 N at 1.95 Å.", "In DD-RSH-CAM some of the charge is in a band at a charge of +4 and +1, so those are left out.", "The defect's own relaxation in DD-RSH-CAM gained 0.03 eV at +3, 0.05 eV at +2 and 0.04 eV at 0.", "At a charge of +3 the defect can capture an electron from the conduction-band bottom, which frees 0.43 eV. The atoms then move, by 2.2 amu^½ Å in mass-weighted distance, and give 0.46 eV to phonons, which is more than that, so it gives off no light. Of that relaxation, 0.07 eV is the correction for the cell's size, mostly for the ions' polarisation beyond it. The motion and its forces are only those within the cell. By the forces that set off that motion, the phonons' mean energy is 62 meV, and so the Huang–Rhys factor is 7.4. The two states' parabolas cross 0.00 eV up, which is the classical barrier to capture without light. Any error in DD-RSH-CAM's gap passes into these energies. Stiff modes rule the phonons' mean energy, so the Huang–Rhys factor is a lower bound. This isn't the light of a transition within Fe's own d or f shells, which wasn't calculated. This hybrid's light, as it's calculated here, wasn't checked against measurement.", "Where Fe has a partly filled d or f shell, its levels are less sure, since its starting structures and spins come from semilocal functionals, and a hybrid too can misplace such a shell. That near the valence-band top, and at so high a charge, (+3/+2) may not lie in the gap at all, given the error of the correction for the cell's size.", "These further numbers aren't settled. States at a charge of +1 and 0 aren't counted, since some of the charge is in a band. If they are counted, then by DD-RSH-CAM's own states, at +4, +3, +2, +1 and 0, (+2/+1) lies 0.80 eV inside the conduction band, and (+1/0) lies 0.98 eV inside the conduction band. The energy of so spread an electron depends on the cell. At its one k-point, the perfect crystal's lowest empty level lies 1.47 eV above the conduction-band bottom, and the electron gains up to 0.24 eV by exchange with itself."]}, "run_times": ["HSE06 single point, with a search for lower states, in our DFT code (72 atoms): 301 s on 8 vCPUs (AMD EPYC).", "HSE06 relaxation, with a search for lower states, in our DFT code, 8 runs (72 to 73 atoms): 306 to 2,128 s each on 8 vCPUs (AMD EPYC, Intel Xeon).", "HSE06 band edges of the host in our DFT code (4 atoms): 7 s on 16 vCPUs (AMD EPYC).", "HSE06 relaxation of the host's own cell in our DFT code (4 atoms): 11 s on 8 vCPUs (AMD EPYC).", "DD-RSH-CAM single point, with a search for lower states, in our DFT code, 2 runs (72 to 73 atoms): 409 to 1,061 s each on 8 vCPUs (AMD EPYC).", "DD-RSH-CAM relaxation, with a search for lower states, in our DFT code, 8 runs (72 to 73 atoms): 298 to 4,054 s each on 8 vCPUs (AMD EPYC, Intel Xeon).", "DD-RSH-CAM band edges of the host in our DFT code, 2 runs (4 atoms): 10 to 19 s each on 16 vCPUs (AMD EPYC, Intel Xeon).", "DD-RSH-CAM relaxation of the host's own cell in our DFT code (4 atoms): 12 s on 8 vCPUs (AMD EPYC).", "HSE06 single point of a reference in our DFT code (1 atoms): 76 s on 8 vCPUs (AMD EPYC).", "r²SCAN single point, with a search for lower states, in our DFT code, 3 runs (72 to 73 atoms): 78 to 203 s each on 8 vCPUs (AMD EPYC, Intel Xeon).", "r²SCAN single point of a reference in our DFT code (1 atoms): 4 s on 8 vCPUs (AMD EPYC)."]}